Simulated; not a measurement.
{"formula": "C30H32N6NiO4P2S4", "space_group": "P-1", "property": "magnetic ground state among collinear orders", "method": {"name": "r²SCAN+rVV10", "program": "dft", "known_error": "On insulators without a U in our tests, it told rightly whether a magnet has a net moment or is an antiferromagnet in 124 of 135, missed measured ordered moments by 0.4 μB on average, and gave an order to 9 of 22 that really have none. Its competing phases and elements may have used any of our builds. Put on one zero, their energies agreed within 0.13 meV per atom in nine of ten, but about one magnetic run in fifty ended in another state."}, "notes": ["The moments are spins alone, and a site's is that within a sphere whose radius is about 0.4 of its atom's shortest bond.", "A label such as N2 counts that element's sites, in the structure's order.", "Without a U, the gap in r²SCAN+rVV10 of a compound with moments on an open d shell can be several times too narrow."], "caution": "Some of these results are doubtful; see the notes after them.", "values": {"magnetic_order": "ferromagnetic", "kind_of_order_is_decided_in_this_method": false, "net_moment_μB_per_formula_unit": 2.0, "magnetisation_T": 0.028, "site_moments_μB": {"N2": 0.03, "Ni": 1.49, "S1": 0.05, "S2": 0.05}, "list_of_orders": [{"order": "spins opposed in all of the Ni–Ni pairs at 6.82 Å, all at 10.50 Å and none at 12.79 Å", "energy_meV_per_magnetic_atom": -0.3}, {"order": "spins opposed in all of the Ni–Ni pairs at 6.82 Å, none at 10.50 Å and all at 12.79 Å", "energy_meV_per_magnetic_atom": -0.3}, {"order": "spins opposed in all of the Ni–Ni pairs at 6.82 Å, all at 10.50 Å and all at 12.79 Å", "energy_meV_per_magnetic_atom": -0.3}, {"order": "spins opposed in all of the Ni–Ni pairs at 6.82 Å, none at 10.50 Å and none at 12.79 Å", "energy_meV_per_magnetic_atom": -0.2}, {"order": "parallel spins", "energy_meV_per_magnetic_atom": 0}]}, "structure": {"cell": {"a": 6.817, "b": 10.503, "c": 12.785, "alpha": 67.28, "beta": 86.05, "gamma": 88.33}, "sites": [["N", "2i", 0.1093, 0.5778, 0.4051], ["N", "2i", 0.1652, 0.1665, 0.8782], ["N", "2i", 0.1987, 0.5058, 0.497], ["H", "2i", 0.0469, 0.5007, 0.8406], ["H", "2i", 0.0729, 0.7626, 0.2188], ["H", "2i", 0.1011, 0.9446, 0.4003], ["H", "2i", 0.0597, 0.2113, 0.4159], ["H", "2i", 0.0986, 0.3603, 0.0516], ["H", "2i", 0.148, 0.4447, 0.2529], ["H", "2i", 0.1965, 0.5507, 0.1076], ["H", "2i", 0.2881, 0.3018, 0.1484], ["H", "2i", 0.2986, 0.809, 0.619], ["H", "2i", 0.3218, 0.659, 0.5847], ["H", "2i", 0.3429, 0.6453, 0.7273], ["H", "2i", 0.3712, 0.7164, 0.191], ["H", "2i", 0.3861, 0.8578, 0.4299], ["H", "2i", 0.4212, 0.1112, 0.9621], ["H", "2i", 0.4565, 0.9831, 0.7491], ["H", "2i", 0.4789, 0.4319, 0.6289], ["Ni", "1a", 0, 0, 0], ["C", "2i", 0.0556, 0.0745, 0.5924], ["C", "2i", 0.0825, 0.2509, 0.7848], ["C", "2i", 0.0882, 0.429, 0.5905], ["C", "2i", 0.1065, 0.4657, 0.1669], ["C", "2i", 0.1369, 0.34, 0.1384], ["C", "2i", 0.1431, 0.1625, 0.4905], ["C", "2i", 0.1674, 0.0075, 0.6865], ["C", "2i", 0.1888, 0.3476, 0.6925], ["C", "2i", 0.346, 0.1863, 0.4809], ["C", "2i", 0.3584, 0.1801, 0.8849], ["C", "2i", 0.373, 0.7098, 0.6381], ["C", "2i", 0.3684, 0.0327, 0.6766], ["C", "2i", 0.3904, 0.3601, 0.6996], ["C", "2i", 0.4582, 0.1222, 0.5747], ["C", "2i", 0.4739, 0.2767, 0.7988], ["P", "2i", 0.0446, 0.8948, 0.8172], ["O", "2i", 0.0091, 0.2316, 0.2167], ["O", "2i", 0.4191, 0.2724, 0.3777], ["S", "2i", 0.2005, 0.0157, 0.1483], ["S", "2i", 0.2173, 0.8373, 0.9476]], "relaxed_in": "r²SCAN+rVV10", "starting_structure": "a measured one from the Crystallography Open Database"}, "ground_state": {"method": "r²SCAN+rVV10", "program": "dft", "energy_above_hull_meV_per_atom": 262}, "notes_on_the_results": {"notes": ["By their coarse meshes of k-points, the list's energies can be several meV off.", "The lowest orders that were compared lie within 1 meV per magnetic atom of each other, so in this method the crystal would order only below about 10 K, if at all, unless other pairs of spins couple more strongly.", "The magnetic order is undecided, since the lowest states are too close to rank with confidence. One of them has opposed spins and no net moment, and the values are for another.", "No state is clearly lower than this one, of those found from nine collinear starts. The list's distances and energies, per Ni, are from rougher runs with fewer k-points, on the structure relaxed from parallel spins. With the full k-points, and relaxed only where that promised a gain, the best other state lies 0.3 meV per Ni lower. That is so slight that parallel spins are shown by convention. The gap depends on the order: in r²SCAN+rVV10 and on the same k-points, another state, with opposed spins and no net moment, has a gap that is 0.05 eV wider. The list leaves out further states, from 0.0 up.", "Other spin states of Ni were relaxed from the one that is given, of a net 2 μB per Ni, with any net moment held. They kept its symmetry, so another distortion could lower them. The state without spin polarisation lies 1003 meV per Ni higher."]}}